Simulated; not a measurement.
{"title": "Selective deposition: binding and first reactions of Mo(CO)₆ [hexacarbonylmolybdenum] on amorphous HfO₂ with 6.7 F per nm²", "notation": "A star marks what is bound to the surface. CO is carbonyl.", "series": [{"series": "Selective deposition: Mo(CO)₆ [hexacarbonylmolybdenum] on each surface", "what_changes": "the surface"}, {"series": "Selective deposition: each precursor on amorphous HfO₂ with 6.7 F per nm²", "what_changes": "the precursor"}], "method": {"slab": "The slab was cut from a glass that the learned potential PET-MAD-S 1.6 quenched from the melt, and that r²SCAN+rVV10 relaxed to zero stress. Its lower part is held, and carries three split water molecules. That potential placed the water, and annealed the slab, and r²SCAN+rVV10 then chose among several forms. The top's F atoms took the places of the hydroxyls from four split water molecules. For this record DFT relaxed all but the 49 held atoms of the slab's 97 (Hf₂₈H₆O₅₅F₈), in a periodic cell of 11.05 by 10.82 Å at 92° (1.19 nm²) that is 32.5 Å high.", "dft": "Plane-wave PAW DFT, with a cutoff of 570 eV (around which the plane waves fade out), the Γ point alone, Gaussian smearing of 0.01 eV and a dipole correction. Each gas is one molecule in a box, at the same cutoff. Structures were converged on r²SCAN+rVV10's own forces, to 0.03 eV/Å unless a doubt says otherwise, by our optimiser, in which a learned potential only chooses the next point. Each energy is then a single point with a search for lower electronic states, magnetic ones included. The values in HSE06-D3(BJ), optB88-vdW, rev-vdW-DF2 and ωB97M-V are such single points on r²SCAN+rVV10's structures, and not those methods' own minima or saddles.", "search_for_poses": "Poses of the whole molecule were proposed by the learned potential PET-MAD-S 1.6.0 and another learned potential, from 240 starts and by brief heating. DFT relaxed 6 of the lowest. The bound state is the lowest that stayed whole, of those and of the reactions' own starts, and a lower one may exist.", "search_for_reactions": "The sorts of reaction were chosen by rule, from the molecule's groups and the face's sites. Each was searched with the potential PET-MAD (PET-MAD-S 1.6, learned from r²SCAN without spin), with D3(BJ) added, from many docked starts at a few sites of each kind and from the lowest poses, by climbing from half-made bonds and by driving them. A second search with a learned potential proposed further paths. DFT followed the likeliest paths of the likeliest sorts, going by their tops and by how firmly their products are held. A product is its own path's, and a lower one may lie at another site. A saddle has a negative curvature in DFT, and was followed down on both sides. No barrier was searched for between the gas, the bound state and a path's own start. A lower path, or another reaction altogether, may exist.", "warnings": "The optimiser's points go through the program's interface for dynamics, which can warn of a trajectory's energy whenever the search jumps to an unrelated structure. A real change of electronic state at a given structure shows against its single point, and is then listed as a doubt.", "states": "All of these are r²SCAN+rVV10's, unless a key names another method. An atom's number is its place in the cell, and a bonded neighbour is any atom within about 1.3 times the sum of the covalent radii, which at a saddle can be a mere contact. Energies count from the surface before the step, with any arriving gas far away. An imaginary wavenumber is from DFT's curvature along a direction that the optimiser's model gave, so its size is a lower limit. A slab's gap and edges are those of the whole thin slab at its k-points, surface states and underside included, so they aren't the material's own. Where a molecule has no bound empty level, its LUMO is a state of its box. The dipole is the whole cell's, and is positive where its positive end is on top. Lists of vibrations hold the other atoms still, and so can give a smaller imaginary one. Positions are those of the molecule and the atoms that hold it, with the vacuum along +z."}, "known_errors": ["This method's transition states missed our check against measurements: r²SCAN+rVV10 put 18 of 19, mostly of small molecules on silicon and metals, lower against the gas than experiments do, and was off by 0.38 eV on average (76% of their mean size, or 3.7 decades in a rate at 250 °C), and rev-vdW-DF2 by 0.30 eV (59%). A second check judged r²SCAN+rVV10's mean errors by pass marks that we fixed beforehand. Its measurements are mostly of small molecules, and its desorptions mostly of weakly bound ones, near 200 K. The 55 free-energy barriers to desorption from metals were 22% off, mostly too high, which passes, but is no better than guessing one value for all (rev-vdW-DF2 was 30% off, mostly too low, and misses). Without Au and Ag r²SCAN+rVV10's error is 32%, which would miss. The 31 on bare oxides and graphite were 18% off, which passes (rev-vdW-DF2 was 29% off, and misses). The 20 prefactors of desorption were 1.5 decades off, mostly too high, which only just passes, but is no better than guessing one value for all. The 16 free-energy barriers to a first reaction on metals were 26% off, mostly too low, which misses (rev-vdW-DF2 was 26% off, mostly too low, and misses). The 14 free-energy barriers to a layer's decomposition on metals were 51% off, mostly too high, which misses, and is no better than guessing one value for all (rev-vdW-DF2 was 50% off, and misses). The worst was four times too high, in a perfect layer that left its fragments no free site, and 3 more layers gave no value. The 10 chances that a precursor reacts at a collision were 4.2 decades off, too high in 8, which misses, and is no better than guessing one value for all (rev-vdW-DF2 was 4.0 decades off, too high in 8, and misses). About half of those references are our estimates from the dose that saturates a face, whereas the calculation is for its best site. The 12 chances that H₂ or CH₄ reacts at a collision with a metal were 1.6 decades off, too high in 12, which passes (rev-vdW-DF2 was 1.0 decades off, too high in 10, and passes). The 43 full layers' densities were 27% off, which misses. On metals the outcome was right for 42 of 43 molecules that react on heating, and 18 of 27 that leave whole, which misses. Another 5 of its slowest cases hadn't ended. No rate was checked for a precursor of Mo, Ru or Hf, on a native oxide, or for any precursor on a layer.", "In r²SCAN+rVV10, 39 bound states moved by 0.02 eV on average (1% of the binding), and by 0.2 eV at most. The tops of 34 fastest reactions moved by 0.11 eV (11% of the barrier): four were lower by 0.1 to 0.5 eV, and three were higher, the worst by 0.8 and 1.2 eV. Once a slower reaction's top fell by 0.5 eV, which made it the fastest. Both searches share their potentials and their rules for sites, so they can miss the same path.", "Outside the rates, energies are electronic ones, extrapolated to no smearing, with no zero-point, thermal or entropy terms and no spin–orbit coupling. They hold for this slab and coverage, and the slab's size wasn't varied for this case.", "The face is one ideal slab, without steps, defects or impurities other than any that its description names, and it carries one such molecule in each cell.", "These are calculated steps on ideal slabs, and no forecast of whether or where a film grows, even where the methods agree. A rule that we built on such steps called 22 of 50 published cases of selective deposition rightly (44%), where always saying “no selectivity” gets 25.", "The fluorinated HfO₂ slab isn't in its lowest form. The values here count from the slab as it was prepared, unless they say otherwise."], "doubts": ["This is one patch of 1.2 nm² of one glass, whose sites differ from each other and from other patches'.", "Some of these results are doubtful; see the notes after them."], "binding": {"value": {"quantity": "adsorption energy, which is negative where it binds. With its sign turned it's the barrier to desorption, if none lies in the way of adsorption", "eV": {"r²SCAN+rVV10": -0.97, "HSE06-D3(BJ)": -0.99, "optB88-vdW": -0.93, "rev-vdW-DF2": -0.7, "ωB97M-V": -0.95}, "agreement": "The slab's 5 methods with dispersion agree on the sign, and span 0.29 eV, or 30% of r²SCAN+rVV10's value."}, "relaxed_poses_above_the_lowest_in_r²SCAN+rVV10_eV": "0.00, 0.03, 0.03, 0.03, 0.23, 0.23. These are the relaxations' own energies, before any search for a lower magnetic state.", "held_by": "1 bond between its O and the face's Hf", "shortest_distances_Å": {"its O to the face's Hf": 2.38}, "states": {"the surface alone": {"bonded_neighbours_Å": {"Hf55": "F97 1.89, F72 2.06, F96 2.09, F70 2.15, F94 2.16, O81 1.96", "Hf74": "O51 1.96, O66 2.03, O58 2.03, F82 2.16, F72 2.18, F95 2.25, F77 2.43"}, "bader_charges_e": {"Hf55": 2.81, "Hf74": 2.78}, "gap_eV": {"r²SCAN+rVV10": 4.34, "HSE06-D3(BJ)": 5.45}, "band_edges_from_the_vacuum_eV": {"r²SCAN+rVV10": {"highest_filled": -7.09, "lowest_empty": -2.74}, "HSE06-D3(BJ)": {"highest_filled": -7.78, "lowest_empty": -2.33}}, "dipole_e_Å": -0.4}, "the free molecule": {"bonded_neighbours_Å": {"Mo98": "C107 2.05, C99 2.05, C105 2.05, C103 2.05, C101 2.05, C109 2.05", "O104": "C103 1.14", "O110": "C109 1.14"}, "bader_charges_e": {"Mo98": 1.45, "O104": -1.18, "O110": -1.18}, "homo_lumo_gap_eV": {"r²SCAN+rVV10": 3.91, "HSE06-D3(BJ)": 4.64}}, "the bound molecule": {"bonded_neighbours_Å": {"Hf55": "F97 1.91, F72 2.03, F96 2.09, F70 2.15, F94 2.16, O81 1.96", "Hf74": "O51 1.95, O66 2.01, O58 2.03, O104 2.38, F72 2.20, F82 2.23, F95 2.24", "Mo98": "C103 2.00, C109 2.03, C101 2.05, C99 2.07, C107 2.08, C105 2.09", "O104": "C103 1.16, Hf74 2.38", "O110": "C109 1.15"}, "bader_charges_e": {"Hf55": 2.81, "Hf74": 2.77, "Mo98": 1.47, "O104": -1.24, "O110": -1.21, "sum over the atoms from the gas": 0.05}, "gap_eV": {"r²SCAN+rVV10": 3.45, "HSE06-D3(BJ)": 4.38}, "dipole_e_Å": 0.04}}, "vibrations": {"method": "r²SCAN+rVV10, harmonic, with imaginary wavenumbers written as negative", "moving_atoms": "C6MoO6", "zero_point_energy_less_the_reactants_eV": 0.03, "wavenumbers_per_cm": [2169, 2096, 2079, 2058, 2024, 1931, 631, 621, 612, 541, 530, 520, 481, 477, 476, 475, 434, 406, 386, 378, 373, 343, 341, 339, 194, 144, 123, 108, 94, 80, 75, 67, 63, 48, 45, 42, 26, 25, 16]}, "positions_Å": "O51 3.48 13.60 14.54; Hf55 4.62 5.60 16.82; O58 4.14 10.99 14.58; O66 6.13 12.69 15.12; F70 6.77 5.64 16.93; F72 4.89 14.47 16.70; Hf74 4.30 12.50 15.92; O81 3.30 5.23 15.43; F82 3.01 10.82 16.64; F94 3.14 7.16 17.07; F95 2.53 13.50 16.88; F96 5.46 7.13 15.65; F97 4.14 5.30 18.63; Mo98 4.18 9.85 20.27; C99 3.28 11.16 21.59; O100 2.78 11.89 22.31; C101 5.99 10.18 21.18; O102 7.00 10.37 21.67; C103 4.54 11.35 19.00; O104 4.74 12.21 18.24; C105 3.79 8.24 21.54; O106 3.57 7.37 22.23; C107 2.35 9.52 19.34; O108 1.34 9.34 18.86; C109 5.08 8.54 18.99; O110 5.60 7.79 18.30"}, "reactions": [{"sort": "loss of its CO to the gas", "equation": "Mo(CO)₆ → Mo(CO)₅* + CO", "reacting_bonds": {"where_the_path's_search_began": "at a F atom bonded to two Hf", "bonds_to_form": ["Mo98–F77"], "bonds_to_break": ["Mo98–C99"]}, "outcome": "One saddle was found on the path. The product has a lower form, which a learned potential found and DFT relaxed, and the way to it wasn't calculated.", "values": [{"quantity": "barrier, from the bound molecule to the highest saddle", "eV": {"r²SCAN+rVV10": 1.39, "HSE06-D3(BJ)": 1.46, "optB88-vdW": 1.34, "rev-vdW-DF2": 1.44, "ωB97M-V": 1.48}, "agreement": "The slab's 5 methods with dispersion span 0.14 eV, or 10% of r²SCAN+rVV10's value."}, {"quantity": "energy of the highest saddle, from the reactants apart", "eV": {"r²SCAN+rVV10": 0.41, "HSE06-D3(BJ)": 0.47, "optB88-vdW": 0.41, "rev-vdW-DF2": 0.74, "ωB97M-V": 0.53}, "agreement": "The slab's 5 methods with dispersion agree on the sign, and span 0.33 eV, or 80% of r²SCAN+rVV10's value."}, {"quantity": "reaction energy with all the products on the surface, from the reactants apart", "eV": {"r²SCAN+rVV10": 0.01, "HSE06-D3(BJ)": 0.07, "optB88-vdW": 0.04, "rev-vdW-DF2": 0.4, "ωB97M-V": 0.05}, "agreement": "The slab's 5 methods with dispersion agree on the sign, and span 0.39 eV."}, {"quantity": "reaction energy with the by-product in the gas, from the reactants apart", "eV": {"r²SCAN+rVV10": 0.45, "HSE06-D3(BJ)": 0.44, "optB88-vdW": 0.49, "rev-vdW-DF2": 0.74, "ωB97M-V": 0.43}, "agreement": "The slab's 5 methods with dispersion agree on the sign, and span 0.31 eV, or 69% of r²SCAN+rVV10's value."}, {"quantity": "the same, with the product in its settled form", "eV": {"r²SCAN+rVV10": 0.34, "HSE06-D3(BJ)": 0.23, "optB88-vdW": 0.38, "rev-vdW-DF2": 0.64, "ωB97M-V": 0.24}, "agreement": "The slab's 5 methods with dispersion agree on the sign, and span 0.41 eV, or 121% of r²SCAN+rVV10's value."}, {"quantity": "desorption energy of the by-product, which includes the surface's relaxation afterwards, with no barrier searched for", "eV": {"r²SCAN+rVV10": 0.44, "HSE06-D3(BJ)": 0.37, "optB88-vdW": 0.45, "rev-vdW-DF2": 0.34, "ωB97M-V": 0.38}, "agreement": "The slab's 5 methods with dispersion agree on the sign, and span 0.11 eV, or 25% of r²SCAN+rVV10's value."}], "notes": ["HSE06-D3(BJ)'s values are less sure, since the program warned of the settled product (dispersion reference change)."], "states": [{"state": "the path's start", "is": "a minimum", "energy_eV": -0.95, "lengths_Å": {"Mo98–F77": 3.87, "Mo98–C99": 2.05}, "bonded_neighbours_Å": {"F77": "Hf73 1.95", "Mo98": "C105 2.01, C99 2.05, C109 2.06, C107 2.06, C101 2.07, C103 2.08", "C99": "O100 1.15, Mo98 2.05"}, "bader_charges_e": {"F77": -0.76, "Mo98": 1.47, "C99": 0.93, "sum over the atoms from the gas": 0.03}, "gap_eV": {"r²SCAN+rVV10": 3.42, "HSE06-D3(BJ)": 4.37}, "dipole_e_Å": -0.03, "other_bonds_since_the_reactants": "Hf74–O106 formed, and Hf74–F77 parted"}, {"state": "the saddle", "is": "a saddle", "energy_eV": 0.41, "lengths_Å": {"Mo98–F77": 2.62, "Mo98–C99": 2.75}, "angles_deg": {"C99–Mo98–F77": 65}, "imaginary_wavenumber_per_cm": 149, "bonded_neighbours_Å": {"F77": "Hf73 2.03, Hf74 2.72", "Mo98": "C109 1.95, C105 2.02, C101 2.04, C103 2.06, C107 2.07", "C99": "O100 1.13, Hf73 2.68"}, "bader_charges_e": {"F77": -0.79, "Mo98": 1.45, "C99": 1.03}, "gap_eV": {"r²SCAN+rVV10": 2.18, "HSE06-D3(BJ)": 2.85}, "dipole_e_Å": -0.33, "other_bonds_since_the_reactants": "Hf73–C99 and Hf74–O106 formed"}, {"state": "the path's end", "is": "a minimum", "energy_eV": 0.01, "lengths_Å": {"Mo98–F77": 2.25, "Mo98–C99": 3.9}, "bonded_neighbours_Å": {"F77": "Hf73 2.01, Mo98 2.25", "Mo98": "C109 1.97, C105 2.01, C107 2.01, C103 2.05, C101 2.06, F77 2.25", "C99": "O100 1.13, Hf73 2.64"}, "bader_charges_e": {"F77": -0.78, "Mo98": 1.5, "C99": 1.16}, "gap_eV": {"r²SCAN+rVV10": 2.55, "HSE06-D3(BJ)": 3.27}, "dipole_e_Å": -0.41, "other_bonds_since_the_reactants": "Hf55–O108, Hf73–C99 and Hf74–O106 formed, and Hf74–F77 parted"}, {"state": "the surface after the step", "is": "a minimum", "lengths_Å": {"Mo98–F77": 2.24}, "bonded_neighbours_Å": {"F77": "Hf73 2.00, Mo98 2.24", "Mo98": "C109 1.97, C105 1.99, C107 2.00, C103 2.07, C101 2.08, F77 2.24"}, "bader_charges_e": {"F77": -0.78, "Mo98": 1.5}, "gap_eV": {"r²SCAN+rVV10": 2.63, "HSE06-D3(BJ)": 3.35}, "band_edges_from_the_vacuum_eV": {"r²SCAN+rVV10": {"highest_filled": -6.61, "lowest_empty": -3.98}, "HSE06-D3(BJ)": {"highest_filled": -6.97, "lowest_empty": -3.62}}, "dipole_e_Å": -0.46, "other_bonds_since_the_reactants": "Hf55–O108 and Hf74–O106 formed, and Hf74–F77 parted"}, {"state": "the leaving gas", "is": "a molecule of CO", "bonded_neighbours_Å": {"C99": "O100 1.13"}, "bader_charges_e": {"C99": 1.21}, "homo_lumo_gap_eV": {"r²SCAN+rVV10": 7.82, "HSE06-D3(BJ)": 9.19}}, {"state": "the settled product", "bonded_neighbours_Å": {"F77": "Hf73 2.02, Mo98 2.28", "Mo98": "C109 1.97, C105 1.97, C101 2.03, C107 2.07, C103 2.09, F77 2.28"}, "bader_charges_e": {"F77": -0.77, "Mo98": 1.48}, "gap_eV": {"r²SCAN+rVV10": 2.74, "HSE06-D3(BJ)": 3.45}, "dipole_e_Å": -0.5}], "vibrations_at_its_top": {"method": "r²SCAN+rVV10, harmonic, with imaginary wavenumbers written as negative", "moving_atoms": "C6FMoO6", "zero_point_energy_less_the_reactants_eV": -0.01, "wavenumbers_per_cm": [2138, 2075, 2052, 2027, 2017, 1933, 639, 608, 588, 571, 548, 523, 489, 479, 472, 434, 414, 402, 381, 377, 361, 339, 290, 288, 209, 186, 159, 136, 124, 107, 104, 94, 85, 80, 69, 67, 48, 41, 34, 25, 20, -152]}, "positions_Å": {"the saddle": "Hf73 7.83 0.21 15.17; Hf74 4.60 1.66 15.94; F77 6.48 -0.17 16.64; Mo98 7.49 -0.25 19.05; C99 8.74 1.50 17.33; O100 9.45 2.37 17.48; C101 8.47 1.28 19.98; O102 8.99 2.06 20.62; C103 9.24 -1.28 18.69; O104 10.18 -1.87 18.43; C105 5.80 0.83 18.89; O106 4.93 1.45 18.45; C107 6.46 -1.98 18.62; O108 5.90 -2.98 18.51; C109 7.35 -0.85 20.91; O110 7.27 -1.20 22.00", "the surface after the step": "Hf55 4.88 -5.22 16.89; Hf73 7.89 0.21 15.15; Hf74 4.55 1.70 15.94; F77 7.51 -0.16 17.08; Mo98 7.15 -0.81 19.19; C101 8.27 0.73 20.00; O102 8.87 1.53 20.55; C103 8.86 -1.95 19.00; O104 9.80 -2.56 18.79; C105 5.67 0.47 18.80; O106 5.03 1.27 18.24; C107 6.13 -2.47 18.70; O108 5.62 -3.49 18.53; C109 6.72 -1.31 21.05; O110 6.47 -1.60 22.13"}}], "rates": {"about": "Rates are by transition-state theory, from each named method's energies on r²SCAN+rVV10's structures, with a value for each temperature. The spread is the range of the methods' logarithms. rev-vdW-DF2 and optB88-vdW are close kin, so their agreement shows little. Gases are ideal, with their translation, rigid rotation, symmetry number and spin. Calculated vibrations are r²SCAN+rVV10's harmonic ones, of the whole molecule and of the surface's light atoms that it engages. A small imaginary one counts as real, and any under 50 cm⁻¹ is raised to that. Every site is taken to cover 0.2 nm², to match the calculated one, to ignore its neighbours and to trap each molecule that strikes it while it's empty. Desorption follows from that by detailed balance. “At once” marks a constant over kT/h, about 10¹³ s⁻¹, where this theory fails and no spread is given. A reaction's rate is how fast an unreacted site is converted for good, if that were its only reaction. A product can fall back until its by-product leaves, or until a further step uses it up, which is assumed to take a second. Only the time that a site spends unreacted is counted, so a rate can exceed that step's. The rate includes the wait for a molecule, so it can't exceed the collisions, and methods that all reach that limit may still differ on the barrier. Tunnelling, other conformers and a weakly bound molecule's free gliding are left out, so the spread isn't the whole error. These are single steps on an ideal face, and not rates of growth.", "celsius": [150, 250, 350, 450], "gas_pressure_Pa": 10, "log10_collisions_with_a_site_per_second": [4.2, 4.2, 4.1, 4.1], "the_whole_molecule": {"vibrations": "calculated", "entropy_of_adsorption_J_per_mol_K_at_250_C_and_1_bar": -185, "desorption": {"log10_prefactor_per_second_at_250_C": 17.6, "arrhenius_activation_energy_eV_at_250_C": {"r²SCAN+rVV10": 0.86, "rev-vdW-DF2": 0.59, "optB88-vdW": 0.82, "HSE06-D3(BJ)": 0.88, "ωB97M-V": 0.84}, "log10_rate_constant_per_second": {"r²SCAN+rVV10": [7.3, 9.3, 10.6, 11.5], "rev-vdW-DF2": [10.6, 11.9, 12.8, "at once"], "optB88-vdW": [7.8, 9.7, 11.0, 11.8], "HSE06-D3(BJ)": [7.1, 9.1, 10.4, 11.4], "ωB97M-V": [7.5, 9.5, 10.8, 11.7], "spread": [3.5, 2.8, 2.4, null]}}, "log10_share_of_sites_taken_if_it_did_not_react": {"r²SCAN+rVV10": [-3.1, -5.1, -6.5, -7.4], "rev-vdW-DF2": [-6.4, -7.8, -8.7, -9.4], "optB88-vdW": [-3.6, -5.6, -6.9, -7.8], "HSE06-D3(BJ)": [-2.9, -4.9, -6.3, -7.3], "ωB97M-V": [-3.3, -5.3, -6.7, -7.6], "spread": [3.5, 2.9, 2.4, 2.1]}}, "reactions": [{"equation": "Mo(CO)₆ → Mo(CO)₅* + CO", "vibrations": "calculated", "over_its_transition_state_from_the_bound_molecule": {"log10_prefactor_per_second_at_250_C": 12.9, "arrhenius_activation_energy_eV_at_250_C": {"r²SCAN+rVV10": 1.37, "rev-vdW-DF2": 1.42, "optB88-vdW": 1.32, "HSE06-D3(BJ)": 1.45, "ωB97M-V": 1.47}, "log10_rate_constant_per_second": {"r²SCAN+rVV10": [-3.4, -0.3, 1.8, 3.4], "rev-vdW-DF2": [-4.0, -0.8, 1.4, 3.0], "optB88-vdW": [-2.8, 0.2, 2.2, 3.7], "HSE06-D3(BJ)": [-4.3, -1.0, 1.2, 2.8], "ωB97M-V": [-4.6, -1.2, 1.1, 2.7], "spread": [1.8, 1.4, 1.1, 1.0]}}, "log10_reverse_rate_constant_per_second": {"r²SCAN+rVV10": [7.9, 8.8, 9.4, 9.9], "rev-vdW-DF2": [8.7, 9.5, 10.0, 10.4], "optB88-vdW": [8.4, 9.2, 9.8, 10.2], "HSE06-D3(BJ)": [8.0, 8.9, 9.5, 10.0], "ωB97M-V": [7.0, 8.1, 8.8, 9.4], "spread": [1.7, 1.4, 1.2, 1.0]}, "desorption_of_its_by_product": {"log10_prefactor_per_second_at_250_C": 15.4, "arrhenius_activation_energy_eV_at_250_C": {"r²SCAN+rVV10": 0.35, "optB88-vdW": 0.36, "HSE06-D3(BJ)": 0.27, "ωB97M-V": 0.28}, "log10_rate_constant_per_second": {"r²SCAN+rVV10": [11.3, 12.1, 12.6, 13.0], "rev-vdW-DF2": [12.5, "at once", "at once", "at once"], "optB88-vdW": [11.1, 12.0, 12.5, 12.9], "HSE06-D3(BJ)": [12.2, 12.8, "at once", "at once"], "ωB97M-V": [12.0, 12.7, "at once", "at once"], "spread": [1.4, null, null, null]}}, "log10_chance_that_a_colliding_molecule_reacts_before_it_leaves": {"r²SCAN+rVV10": [-10.7, -9.6, -8.8, -8.2], "rev-vdW-DF2": [-14.6, -12.7, -11.4, -10.4], "optB88-vdW": [-10.6, -9.5, -8.7, -8.1], "HSE06-D3(BJ)": [-11.4, -10.1, -9.2, -8.5], "ωB97M-V": [-12.1, -10.7, -9.7, -9.0], "spread": [4.0, 3.2, 2.7, 2.3]}, "log10_rate_per_site_per_second": {"r²SCAN+rVV10": [-6.5, -5.4, -4.7, -4.1], "rev-vdW-DF2": [-10.4, -8.5, -7.3, -6.3], "optB88-vdW": [-6.5, -5.4, -4.6, -4.0], "HSE06-D3(BJ)": [-7.2, -6.0, -5.1, -4.5], "ωB97M-V": [-7.9, -6.6, -5.6, -4.9], "spread": [3.9, 3.1, 2.7, 2.3]}}]}, "notes_on_the_results": {"doubts": ["The face has rearranged under the bound molecule, in that 1 of its Hf–F bonds parted. The binding includes that, and no barrier to it was searched for.", "D3's coefficients for Mo switch near these structures, by a step of about 0.08 eV for each such atom, so HSE06-D3(BJ)'s values are less sure."]}, "run_times": ["placing of the adsorbate's starts, by geometry alone: 3 s on 4 vCPUs (Intel Xeon).", "relaxations with a learned potential, and not DFT, 2 runs (110 atoms): 2 to 37 s each on one shared H100.", "anneals by molecular dynamics, and relaxations with a learned potential, and not DFT, 2 runs (108 to 110 atoms): 51 s each on one shared H100.", "search for poses with the learned potential PET-MAD-S 1.6.0 and D3 (110 atoms): 1,571 s on 16 vCPUs (AMD EPYC).", "r²SCAN+rVV10 relaxation, with the learned potential PET-MAD choosing the steps, 11 runs (97 to 110 atoms): 40 to 496 s each on 16 vCPUs (AMD EPYC, Intel Xeon).", "r²SCAN+rVV10 single point, with a search for lower electronic states, 9 runs (97 to 110 atoms): 102 to 378 s each on 16 vCPUs (AMD EPYC, Intel Xeon).", "r²SCAN+rVV10 relaxation of a molecule in the DFT code, with the learned potential PET-MAD choosing the steps, 2 runs (2 to 13 atoms): 57 to 93 s each on 8 vCPUs (AMD EPYC, Intel Xeon).", "r²SCAN+rVV10 single point of a molecule in the DFT code, with a search for lower electronic states, 2 runs (2 to 13 atoms): 57 to 63 s each on 8 vCPUs (AMD EPYC, Intel Xeon).", "search for the step's paths with the learned potential PET-MAD and D3(BJ) (110 atoms): 3,346 s on 16 vCPUs (Intel Xeon).", "first guesses at the step's saddles with the learned potential PET-MAD and D3(BJ) (110 atoms): 430 s on 16 vCPUs (Intel Xeon).", "searches for saddles and their ends with a learned potential, and not DFT, 3 runs (110 atoms): 38 to 277 s each on one shared H100.", "turning groups about their bonds, with no energies: 4 s on 4 vCPUs (AMD EPYC).", "checks of the proposed structures with the learned potential PET-MAD and D3(BJ) (110 atoms): 210 s on 8 vCPUs (AMD EPYC).", "r²SCAN+rVV10 search for saddles and their ends in the DFT code, with the learned potential PET-MAD choosing the steps (110 atoms): 5,477 s on 32 vCPUs (Intel Xeon).", "rev-vdW-DF2 single point, with a search for lower electronic states, 3 runs (97 to 110 atoms): 67 to 177 s each on 16 vCPUs (AMD EPYC).", "optB88-vdW single point, with a search for lower electronic states, 3 runs (97 to 110 atoms): 64 to 306 s each on 16 vCPUs (AMD EPYC, Intel Xeon).", "HSE06-D3(BJ) single point, with a search for lower electronic states, 3 runs (97 to 110 atoms): 635 to 1,442 s each on 16 vCPUs (AMD EPYC, Intel Xeon).", "ωB97M-V single point, with a search for lower electronic states, 2 runs (97 to 108 atoms): 1,668 to 3,093 s each on 16 vCPUs (AMD EPYC, Intel Xeon).", "rev-vdW-DF2 single point of a molecule in the DFT code, with a search for lower electronic states, 2 runs (2 to 13 atoms): 21 to 28 s each on 8 vCPUs (AMD EPYC, Intel Xeon).", "optB88-vdW single point of a molecule in the DFT code, with a search for lower electronic states, 2 runs (2 to 13 atoms): 21 to 29 s each on 8 vCPUs (AMD EPYC, Intel Xeon).", "HSE06-D3(BJ) single point of a molecule in the DFT code, with a search for lower electronic states (13 atoms): 12 s on one H100.", "ωB97M-V single point of a molecule in the DFT code, with a search for lower electronic states (13 atoms): 28 s on one H100.", "HSE06-D3(BJ) single point of a molecule in the DFT code, with a search for lower electronic states (2 atoms): 21 s on 8 vCPUs (Intel Xeon).", "ωB97M-V single point of a molecule in the DFT code, with a search for lower electronic states (2 atoms): 50 s on 8 vCPUs (Intel Xeon).", "rev-vdW-DF2 single points on 4 structures in the DFT code, with a search for lower electronic states (110 atoms): 312 s on 16 vCPUs (AMD EPYC).", "optB88-vdW single points on 4 structures in the DFT code, with a search for lower electronic states (110 atoms): 335 s on 16 vCPUs (AMD EPYC).", "HSE06-D3(BJ) single points on 4 structures in the DFT code, with a search for lower electronic states (110 atoms): 3,208 s on 16 vCPUs (AMD EPYC).", "ωB97M-V single points on 4 structures in the DFT code, with a search for lower electronic states (110 atoms): 9,960 s on 16 vCPUs (AMD EPYC).", "r²SCAN+rVV10 force constants by finite differences in the DFT code, 5 runs (97 to 110 atoms): 293 to 3,676 s each on 16 vCPUs (AMD EPYC, Intel Xeon).", "r²SCAN+rVV10 force constants by finite differences in the DFT code, 2 runs (2 to 13 atoms): 44 to 405 s each on 8 vCPUs (AMD EPYC).", "a run of the DFT code that needed more memory (110 atoms): 554 s on 16 vCPUs (AMD EPYC).", "ωB97M-V single point, with a search for lower electronic states (110 atoms): 3,359 s on 32 vCPUs (Intel Xeon)."]}